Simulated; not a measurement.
{"formula": "Sc6In2O", "space_group": "Fm-3m", "property": "dilute substitutional solute", "of": {"solute": "Nb"}, "method": {"name": "r²SCAN supercell, relaxed in a fixed cell and corrected for its strain", "program": "dft", "known_error": "In pure non-magnetic metals, plain r²SCAN missed 22 measured heats of solution by 0.13 eV on average and up to 0.5, 32 changes of volume by 0.6 Å³ and up to 3.8, with transition metals' the worst, and 18 bindings with a vacancy by 0.07 eV and up to 0.2, and all three heats at saturation were 0.3 to 0.7 eV too high; no compound was checked; no magnet was checked in this functional."}, "notes": ["One atom of Nb took the place of one of In or Sc or O in a ferromagnetic supercell of 54 atoms that repeats every 11.0 Å, and the atoms were relaxed in the fixed cell. Each of three unlike sites was calculated.", "The remaining notes are on the crystal's structure and ground state.", "r²SCAN can give a metal moments that are too large, or that the real one lacks, and can choose the wrong order."], "caution": "Some of these results are doubtful; see the notes after them.", "values": {"replaces": "In", "heat_of_solution_from_its_element_eV": 0.47, "chemical_potential_of_the_replaced_atom_for_that_heat_from_its_element_eV": -1.53, "heat_of_solution_at_saturation_eV": 0.47, "change_of_volume_Å3_per_solute_atom": 1.1, "solute_moment_μB": -0.4}, "structure": {"cell": {"a": 8.981}, "sites": [["Sc", "24e", 0.2504, 0, 0], ["In", "8c", 0.25, 0.25, 0.25], ["O", "4a", 0, 0, 0]], "relaxed_in": "r²SCAN", "starting_structure": "a calculated one from the Alexandria database"}, "ground_state": {"method": "r²SCAN", "program": "dft", "energy_above_hull_meV_per_atom": 24, "magnetic_order": "ferromagnetic"}, "notes_on_the_results": {"notes": ["Its heat of solution on In is 0.47 eV, counted from bcc Nb (space group Im-3m). By these energies the host lies above a mixture of other phases, and so can't grow in equilibrium. The conditions that those would set stand in for its growth, and of them the one that favours the solute most is taken, with a chemical potential, counted from the element at 0 K, of −1.53 eV for In, in equilibrium with elemental Sc and solid Sc₃In from the Materials Project. The heat would be 0.95 eV on Sc and 4.06 eV on O, in the growth that favours each. So those differences needn't be site preferences. The Nb prefers the site of In to that of Sc by 0.58 eV where the host is grown poorest in In, and the site of In to that of Sc by 0.20 eV where it is poorest in Sc or O. None of the compounds of Nb that were calculated would form first in that growth, so the heat at saturation is the same. The higher the heat at saturation, the less dissolves. The host lies 24 meV per atom above its competing phases of other formulas, and is taken as level with them for the chemical potentials, which is a convention: setting them by the host and some of those phases could move a heat by many times that much.", "With the Nb on In, relaxing moves the nearest atoms: 12 Sc by 0.09 Å inwards. The Nb stays on the site, and as nearest neighbours has 12 Sc at 3.09 Å. By the cell's stress and the host's bulk modulus, each atom of Nb would swell the crystal by 1.1 Å³, or 5% of a mean atom's volume. The Nb has a moment of 0.36 μB, against the host's. It changes the crystal's net moment by −7.19 μB.", "On Sc the Nb would change the volume by −6.2 Å³, has next to no moment, and has 1 O at 2.44 Å. On O it would change the volume by +28.0 Å³, ends 1.70 Å off the site, has a moment of 0.19 μB against the host's, and has 3 Sc at 2.19 to 2.61 Å.", "No site between the atoms was calculated. Each cell was relaxed again after the Nb had been pushed 0.3 Å off its place, so that no symmetry could hold it. That lowered the cell's energy by 1.16 eV for the lone Nb on O, and the results above are for that form. A lower form may still have been missed. Zero-point motion and the entropy of vibrations are left out."]}, "run_times": {"this_property": ["Choice of a supercell: 2 s on 16 vCPUs (AMD EPYC).", "r²SCAN single point, 3 runs (9 atoms, 810 k-points, spin-polarised): 1.8 to 1.9 min each on 4 vCPUs (Intel Xeon), summing to 5.6 min.", "r²SCAN single point, 12 runs (54 atoms, spin-polarised): from 34 s (20 k-points) to 8.0 min (135 k-points) on 16 vCPUs, summing to 40 min.", "r²SCAN relaxation in a fixed cell, 11 runs (54 atoms, 20 k-points, spin-polarised): from 79 s (4 steps) to 23 min (16 steps) on 16 vCPUs, summing to 60 min.", "Together these used 27 vCPU-hours.", "Its runs, timed or not, include those on the perfect crystal, but not any shared ones behind its elements' energies and its competing phases."]}}